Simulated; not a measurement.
{"formula": "Na2Ba2UO2S4", "space_group": "P-1", "property": "point defect", "of": {"defect": "S on O's site"}, "method": {"name": "r²SCAN supercell at one k-point, searched from several starting structures in PBEsol, relaxed in VASP, given its energies by single points in our DFT code, corrected for its size, and set against HSE06's band edges", "program": "VASP 6.6.1 for the supercells' structures, with our DFT code for their energies, our DFT code for the band edges and the permittivity, and pydefect 0.10.1 for the correction", "known_error": "This sort of defect wasn't checked systematically, but donors' levels deeper than 0.1 eV were 0.4 eV from measured ones on average, and anion vacancies' 0.6 eV, and localised holes were up to 0.8 eV too deep; formation energies were 0.5 eV off for Schottky and Frenkel pairs, nearly all in halides, and a like calculation of neutral oxygen vacancies was 0.8 eV off. All those tests but the oxygen vacancies' had VASP's energies for the supercells, and not our DFT code's. The cells weren't relaxed again in our DFT code, which would usually change the energies only slightly. A capture's relaxation and emission peak are more sensitive to that."}, "notes": ["Charges from +2 to −2 were calculated, in a supercell of 55 atoms whose images lie 10.6 Å apart. There, at one mean-value k-point, away from Γ, VASP relaxed 15 defect structures with PBEsol, and then, with r²SCAN, the best at each charge that the defect held. A relaxation stops, often at its first step in the second functional, once it is predicted to gain under 4 meV more in the first or 8 meV in the second, and that gain is counted. One that runs out of steps may have up to 50 meV left. The size correction (after Kumagai and Oba) uses a static permittivity of 10.6 to 15.3 by axis.", "O₂ is taken as no richer than at 1000 K and 1 bar, and all else is at 0 K.", "The remaining notes are on the crystal's structure and ground state.", "The gap in r²SCAN is typically 20 to 30% too narrow, by our tests."], "caution": "Some of these results are doubtful; see the notes after them.", "structure": {"cell": {"a": 6.394, "b": 6.744, "c": 6.793, "alpha": 81.21, "beta": 67.13, "gamma": 72.77}, "sites": [["Na", "2i", 0.1291, 0.4063, 0.2104], ["Ba", "2i", 0.4187, 0.8095, 0.3247], ["U", "1a", 0, 0, 0], ["O", "2i", 0.2353, 0.0845, 0.0445], ["S", "2i", 0.1016, 0.1988, 0.6177], ["S", "2i", 0.319, 0.6576, 0.8196]], "relaxed_in": "r²SCAN", "starting_structure": "a measured one from the Crystallography Open Database"}, "values": {"host_band_gap_eV": 2.56, "stable_charges": [2, 1, 0], "transition_levels": [{"charges": "+2/+1", "above_valence_band_eV": 0.48, "below_conduction_band_eV": 2.08}, {"charges": "+1/0", "above_valence_band_eV": 0.51, "below_conduction_band_eV": 2.05, "kind": "hole localised at the defect"}], "formation_energy_with_fermi_level_at_valence_band_top_eV": {"+2": 0.17, "+1": 0.65, "0": 1.16}, "formation_energy_with_fermi_level_in_mid_gap_eV": 1.16, "growth_for_these_energies": {"favours_the_defect": "most", "chemical_potentials_from_elements_at_0_K_eV": {"S": -0.09, "O": -2.52}, "in_equilibrium_with": ["solid NaBa₃US₆ (structure by analogy)", "solid NaS₂ from the Materials Project", "solid Na₃US₄ from Alexandria"]}, "opposite_growth": {"chemical_potentials_from_elements_at_0_K_eV": {"S": -0.51, "O": -2.49}, "in_equilibrium_with": ["solid BaS from the Materials Project", "solid Na₂S from the Materials Project", "solid Na₂SO₄ from the Materials Project", "solid NaUO₃ from the Materials Project"], "adds_to_formation_energy_eV": 0.45}, "unpaired_electrons": {"+2": 0, "+1": 1, "0": 0}, "capture_of_a_carrier": {"charge_before": 1, "captures": "electron", "zero_phonon_line_eV": 2.05, "relaxation_energy_eV": 0.74, "mean_phonon_energy_meV": 26, "huang_rhys_factor": 29.0, "classical_barrier_to_nonradiative_capture_eV": 0.58, "emission_peak_if_radiative_eV": 1.31, "emission_width_at_300_K_eV": 0.48}}, "ground_state": {"method": "r²SCAN", "program": "our DFT code", "energy_above_hull_meV_per_atom": 0, "magnetic_order": "none"}, "notes_on_the_results": {"notes": ["Those differ slightly, which adds to the error of any difference between the runs, and can by itself fail a check.", "Aligned by the mean electrostatic potential, HSE06's valence-band top lies 0.34 eV below r²SCAN's, and its conduction-band bottom 0.79 eV above r²SCAN's, whose gap is 1.42 eV with the supercell's settings. These values leave out spin–orbit coupling, which narrows the ground state's gap by 0.07 eV. Unless it is said below, a deep level stays put while those edges move, so its depth changes by that edge's shift.", "The formation energies and levels are from single points in our DFT code with r²SCAN, at the same k-point, on the structures that VASP relaxed: the perfect cell's and the defect's at charges of +2, +1 and 0, and also as the trapped hole distorts it. The elements' energies are our DFT code's too, as the chemical potentials are. The structures, the spins, the orbitals that decide which states count and the relaxation that follows a capture are VASP's. So are r²SCAN's own gap and band edges above, and the energy by which the perfect crystal traps a carrier, which therefore compares only roughly with the energies here.", "At the level (+1/0) the hole is localised on a pair of S that were 3.56 Å apart. Its energy is taken from the orbital that it empties, in the distorted cell with that orbital filled, since r²SCAN would spread it out, and moves with the valence-band top from r²SCAN to HSE06.", "At a charge of 0, it has 1 U at 2.42 Å, 1 Na at 2.52 Å and 2 Ba at 2.98 to 3.02 Å, where O had 1 U at 1.90 Å, 1 Na at 2.39 Å and 2 Ba at 2.79 Å, and lies 0.4 Å off the site, and one Na atom has moved 0.8 Å away from the defect's site. At a charge of +2, it has 1 S at 2.08 Å and 1 Na at 2.51 Å, where O had 1 U at 1.90 Å and 1 Na at 2.39 Å (of which 1 U is now 2.57 Å away), and lies 0.6 Å off the site, and one S atom has moved 1.1 Å towards the defect's site. At a charge of +1 the defect has the localised hole. It is shared by two S, which close from 3.56 to 3.10 Å and hold 46% and 24% of its orbital.", "At a charge of +1 the defect can capture an electron from the conduction-band bottom, which frees 2.05 eV. The atoms then move, by 4.4 amu^½ Å in mass-weighted distance, and give 0.74 eV to phonons, so the emission peaks at 1.31 eV. Of that relaxation, 0.23 eV is the correction for the cell's size, mostly for the ions' polarisation beyond it. The motion and its forces are only those within the cell. By the forces that set off that motion, the phonons' mean energy is 26 meV, and so the Huang–Rhys factor is 29. That makes the band 0.32 eV wide at half its height in the cold, and 0.48 eV at 300 K. The two states' parabolas cross 0.58 eV up, which is the classical barrier to capture without light. Any error in HSE06's gap passes into these energies. Stiff modes rule the phonons' mean energy, so the Huang–Rhys factor is a lower bound. The electron is taken from its band's edge, though by this method it first traps itself in this crystal, by 0.49 eV, which would lower the zero-phonon line by as much. In our tests in GaN, this method's emission peaks were 0.15 to 0.9 eV too low.", "Much of the conduction-band bottom lies on U, whose 5f levels r²SCAN misplaces, so the defect's levels are less sure than usual.", "By this method a hole also traps itself in the perfect crystal, by 0.33 eV, so no more than the rest of its depth binds it to the defect.", "The charge +1 is stable by only 0.01 eV, which is within this method's error, so it may not be stable at all. An electron that might trap itself beside it wasn't sought. Only the nearest neighbours are listed, so longer bonds may be left out. HSE06 often makes so wide a gap too narrow, by a few tenths of an eV or, in the widest, by over 2 eV, so levels may lie further from one edge or both than is given, and one just inside the true gap may be missed. The edges' error also passes into the formation energies of charged states, and of those with a shallow or localised carrier."]}, "run_times": {"this_property": ["Our DFT code, r²SCAN single point (11 atoms, 36 k-points): 7 s on 4 vCPUs (AMD EPYC).", "Our DFT code, HSE06 single point with band energies (11 atoms, 75 k-points, bands at 4 k-points): 3.0 min on 32 vCPUs (AMD EPYC).", "Our DFT code, r²SCAN single point with band energies (11 atoms, 80 k-points, bands at 4 k-points): 20 s on 4 vCPUs (AMD EPYC).", "Our DFT code, r²SCAN DFPT Γ-point phonons, permittivity and Born charges with their ground state (11 atoms, 120 k-points, 288-point k-mesh for the field's response in a reduced basis, 8×8×8 k-mesh for the sum of the electric susceptibility): 7.3 min on 16 vCPUs (AMD EPYC).", "pydefect, finite-size charge corrections, 21 runs: 2 to 7 s each on 4 vCPUs, summing to 58 s.", "Our DFT code, r²SCAN single point, 5 runs (55 atoms, 1 k-point): from 1.7 min to 5.5 min (spin-polarised, charged cell) on 4 vCPUs (Intel Xeon), summing to 14 min.", "Our DFT code, r²SCAN single point with band energies (11 atoms, 80 k-points, bands at 15 k-points): 42 s on 4 vCPUs (Intel Xeon).", "Its runs, timed or not, include those on the perfect crystal, and any on an element, but not those behind its hull of competing phases."]}}